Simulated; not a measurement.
{"formula": "Ba2GaSn2", "space_group": "C2/m", "property": "electric field gradients and quadrupole couplings", "method": {"name": "r²SCAN", "program": "dft", "known_error": "In our tests on 74 crystals, 83 quadrupole couplings of various elements lay typically 10% from the measured ones, and within 25% four times in five, though small ones can be far off."}, "notes": ["The gradients are for atoms at rest. Vzz is the tensor's principal value of largest size. A coupling is the size of eQVzz/h, for the isotope's tabulated quadrupole moment Q (Stone, IAEA, INDC(NDS)-0833, 2021). A site's number counts its element's sites in the structure's order.", "Spin–orbit coupling is left out, which can move the gradients at and beside Sn. In our tests it moved some heavy elements' by next to nothing, and Bi's in Bi₂Se₃ by over half.", "At Ba1, Ba2, Sn1 and Sn2, a coarser mesh of k-points may change the gradient by up to a quarter, or by 0.04 × 10²¹ V/m² where it is small."], "caution": "Some of these results are doubtful; see the notes after them.", "structure": {"cell": {"a": 12.956, "b": 4.971, "c": 11.916, "beta": 117.79}, "sites": [["Ba", "4i", 0.0001, 0, 0.1603], ["Ba", "4i", 0.1824, 0, 0.6106], ["Ga", "4i", 0.3045, 0, 0.156], ["Sn", "4i", 0.3221, 0, 0.9298], ["Sn", "4i", 0.4784, 0, 0.6153]], "relaxed_in": "r²SCAN", "starting_structure": "a calculated one from the Alexandria database"}, "values": {"sites": {"Ba1": {"Vzz_1e21_V_per_m2": 6.19, "asymmetry": 0.99, "isotope": "137Ba", "quadrupole_coupling_size_MHz": 35.3, "highest_NQR_line_MHz": 20.3}, "Ba2": {"Vzz_1e21_V_per_m2": -4.52, "asymmetry": 0.51, "isotope": "137Ba", "quadrupole_coupling_size_MHz": 25.8, "highest_NQR_line_MHz": 13.4}, "Ga": {"Vzz_1e21_V_per_m2": -1.22, "asymmetry": 0.97, "isotope": "69Ga", "quadrupole_coupling_size_MHz": 5.04, "highest_NQR_line_MHz": 2.89}, "Sn1": {"Vzz_1e21_V_per_m2": 10.3, "asymmetry": 0.47}, "Sn2": {"Vzz_1e21_V_per_m2": -21.2, "asymmetry": 0.48}}}, "ground_state": {"method": "r²SCAN", "program": "dft", "energy_above_hull_meV_per_atom": 57, "magnetic_order": "none"}, "notes_on_the_results": {"notes": ["By Löwdin's projections, Ga's p orbital along the axis of Vzz holds 0.72 electrons, and the two across it 0.70 each on average. These counts move charge from anions to cations, so they compare only between sites with like neighbours, and to about 0.03 electron. In our tests an imbalance of under 0.2 electron followed the gradient poorly.", "Where the asymmetry is near 1, Vzz's sign and axis say little."]}, "run_times": {"this_property": ["r²SCAN single point with electric field gradients, 2 runs (10 atoms): 25 s (675 k-points) and 37 s (1,280 k-points) on 16 vCPUs (AMD EPYC).", "r²SCAN single point (10 atoms, 288 k-points): 18 s on 16 vCPUs (AMD EPYC).", "Together these used 21 vCPU-minutes."]}}